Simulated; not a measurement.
{"formula": "C4H8CuN4O8", "space_group": "C2/c", "property": "magnetic ground state among collinear orders", "method": {"name": "r²SCAN+rVV10", "program": "dft", "known_error": "On insulators without a U in our tests, it told rightly whether a magnet has a net moment or is an antiferromagnet in 124 of 135, missed measured ordered moments by 0.4 μB on average, and gave an order to 9 of 22 that really have none. Its competing phases and elements may have used one too. Put on one zero, their energies agreed within 0.13 meV per atom in nine of ten, but about one magnetic run in fifty ended in another state."}, "notes": ["The moments are spins alone, and a site's is that within a sphere whose radius is about 0.4 of its atom's shortest bond.", "A label such as N1 counts that element's sites, in the structure's order.", "Without a U, the gap in r²SCAN+rVV10 of a compound with moments on an open d shell can be several times too narrow."], "caution": "Some of these results are doubtful; see the notes after them.", "values": {"magnetic_order": "antiferromagnetic", "kind_of_order_is_decided_in_this_method": true, "net_moment_μB_per_formula_unit": 0.0, "site_moments_μB": {"Cu": [0.7, -0.7], "N1": [0.04, -0.04]}, "list_of_orders": [{"order": "the ground state's order (spins opposed in all of the Cu–Cu pairs at 5.62 Å, all at 6.79 Å and none at 7.41 Å)", "energy_meV_per_magnetic_atom": -5.4}, {"order": "spins opposed in all of the Cu–Cu pairs at 5.62 Å, none at 6.79 Å and none at 7.41 Å", "energy_meV_per_magnetic_atom": -5.4}, {"order": "spins opposed in all of the Cu–Cu pairs at 5.62 Å, half at 6.79 Å and all at 7.41 Å", "energy_meV_per_magnetic_atom": -5.4}, {"order": "spins opposed in half of the Cu–Cu pairs at 5.62 Å, half at 6.79 Å and none at 7.41 Å", "energy_meV_per_magnetic_atom": -2.7}, {"order": "parallel spins", "energy_meV_per_magnetic_atom": 0}]}, "structure": {"cell": {"a": 11.714, "b": 11.385, "c": 7.411, "beta": 112.22}, "sites": [["Cu", "4c", 0.25, 0.25, 0], ["C", "4e", 0, 0.0297, 0.25], ["C", "4e", 0, 0.7945, 0.25], ["C", "8f", 0.1005, 0.0333, 0.8718], ["O", "8f", 0.1307, 0.2352, 0.5043], ["O", "8f", 0.1329, 0.4165, 0.415], ["O", "8f", 0.1394, 0.3641, 0.0621], ["O", "8f", 0.1977, 0.3734, 0.7218], ["N", "8f", 0.101, 0.1509, 0.8678], ["N", "8f", 0.1537, 0.3393, 0.5477], ["H", "4e", 0, 0.1246, 0.25], ["H", "4e", 0, 0.6998, 0.25], ["H", "8f", 0.1393, 0.4452, 0.0145], ["H", "8f", 0.1395, 0.3709, 0.1948], ["H", "8f", 0.1819, 0.0094, 0.4737]], "relaxed_in": "r²SCAN+rVV10", "starting_structure": "a measured one from the Crystallography Open Database"}, "ground_state": {"method": "r²SCAN+rVV10", "program": "dft", "energy_above_hull_meV_per_atom": 460}, "notes_on_the_results": {"notes": ["By their coarse meshes of k-points, the list's energies can be several meV off.", "Its volume ends 6% smaller than in the measured structure from which it began. The calculation leaves out thermal and zero-point expansion.", "Spins are opposed in all of the Cu–Cu pairs at 5.62 Å and in all at 6.79 Å. The spins form alternating (110) layers, 3.9 Å apart.", "This is the lowest state found from nine collinear starts. The list's distances and energies, per Cu, are from rougher runs with fewer k-points, on the structure relaxed from parallel spins. With the two compared states relaxed and with the full k-points, this state lies 5.5 meV per Cu below parallel spins. The list leaves out further states, from −2.7 up."]}}